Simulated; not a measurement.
{"formula": "MgGaAlTeSe3", "space_group": "P1", "property": "effective masses", "method": {"name": "r²SCAN+rVV10 without spin–orbit coupling or phonons, as the bare bands' conductivity masses, averaged over each edge's carriers at 300 K", "program": "The DFT code and BoltzTraP2 26.3.1", "known_error": "In our tests against HSE06 with spin–orbit coupling, r²SCAN's mean masses were 8% off for the electrons of 12 semiconductors and 13% off for the holes of nine, which were mostly too light."}, "notes": ["A carrier's mass is the harmonic mean over directions.", "The distance to the next band is the least at one k-point, among the states within 0.1 eV of the edge.", "Spin–orbit coupling on its heavy atoms can change the masses markedly.", "Coordinates of k are in the reciprocal axes of the conventional cell.", "The remaining notes are on the crystal's structure and ground state.", "The gap in r²SCAN+rVV10 is typically 20 to 30% too narrow, by our tests."], "caution": "Some of these results are doubtful; see the notes after them.", "values": {"electron_mass_mₑ": 0.29, "electron_masses_by_direction_mₑ": {"at 8° from [110]": 0.25, "at 4° from [1−10]": 0.27, "at 8° from the normal to the ab plane": 0.39}, "electron_density_of_states_mass_mₑ": 0.31, "effective_density_of_conduction_states_at_300_K_per_cm3": 4.3e+18, "conduction_bottom_at": "Γ", "distance_to_the_next_conduction_band_eV": 0.49, "hole_mass_mₑ": 1.3, "hole_masses_by_direction_mₑ": {"at 2° from [11−1]": 0.61, "at 13° from [111]": 1.9, "at 6° from [1−10]": 6.2}, "hole_density_of_states_mass_mₑ": 3.2, "effective_density_of_valence_states_at_300_K_per_cm3": 1.4e+20, "valence_top_at": "zone-boundary point k = (0.5, −0.5, 0)", "distance_to_the_next_valence_band_eV": 0.13}, "structure": {"cell": {"a": 5.798, "b": 5.914, "c": 6.777, "alpha": 114.26, "beta": 114.51, "gamma": 91.06}, "sites": [["Mg", "1a", 0, 0, 0], ["Ga", "1a", 0.5276, 0.4895, 0.0132], ["Al", "1a", 0.7862, 0.2624, 0.5235], ["Te", "1a", 0.4071, 0.8624, 0.2974], ["Se", "1a", 0.1528, 0.1306, 0.7461], ["Se", "1a", 0.6255, 0.5963, 0.7429], ["Se", "1a", 0.9007, 0.3941, 0.2786]], "relaxed_in": "r²SCAN+rVV10", "starting_structure": "a calculated one from the Open Quantum Materials Database"}, "ground_state": {"method": "r²SCAN+rVV10", "program": "dft", "energy_above_hull_meV_per_atom": 37, "magnetic_order": "none"}, "notes_on_the_results": {"notes": ["With spin–orbit coupling the valence top is at Γ, so the holes' masses may differ from these."]}, "run_times": {"this_property": ["r²SCAN+rVV10 single point with band energies, 5 runs (7 atoms, 4×4×4 k-mesh): from 14 s (bands at 273 k-points) to 20 s (bands at 300 k-points) on 16 vCPUs (AMD EPYC), summing to 84 s.", "r²SCAN+rVV10 single point with band energies (7 atoms, 4×4×4 k-mesh, bands at 1 k-point): 20 s on 4 vCPUs (AMD EPYC).", "BoltzTraP2, band interpolation and Boltzmann transport (7 atoms, 4 bands, 685 irreducible k-points): 13 s on 4 vCPUs (AMD EPYC).", "Together these used 25 vCPU-minutes."]}}